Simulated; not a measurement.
{"formula": "LuPt3", "space_group": "Pm-3m", "property": "relaxed structure and ground state", "method": {"name": "r²SCAN+D4", "program": "dft", "in_general": "The crystal is relaxed with density functional theory in a plane-wave PAW code, using r²SCAN+D4, with spin. That is r²SCAN, a meta-GGA functional, with the D4 correction for dispersion forces. DFT starts from a learned potential's guess (PET-MAD or PET-OMat) where that lies near the starting structure, and from the starting structure too where the guess goes far. A few collinear magnetic orders are tried wherever a moment survives, and the relaxation keeps the starting symmetry unless such an order lowers it. All this is at 0 K, for perfectly ordered crystals, without zero-point energy, spin–orbit coupling or a Hubbard U. D4 adds an attraction between pairs of atoms, whose strength goes by their elements, their numbers of neighbours and their estimated charges, and a term for triples. For many elements the pairs' strength can change abruptly with the number of neighbours, which put steps of up to 40 meV per atom in the energies of their measured crystals as we scaled the cells. Such steps turned up with Be, Na, Mg, K, Ca, Cr, Mn, Fe, Co, Ni, Rb, Sr, Tc, Ru, Pd, In, Sn, Cs, Ba, Eu, Re, Os, Tl and Pb, though seldom with some of them. Smaller ones, of up to about 7 meV per atom, also turned up with some of the other elements, most often Mo and W."}, "structure": {"cell": {"a": 4.04}, "sites": [["Lu", "1a", 0, 0, 0], ["Pt", "3c", 0, 0.5, 0.5]], "relaxed_in": "r²SCAN+D4", "starting_structure": "a measured one from the Crystallography Open Database", "before_relaxation": {"space_group": "Pm-3m", "cell": {"a": 4.027}, "sites": [["Lu", "1a", 0, 0, 0], ["Pt", "3c", 0, 0.5, 0.5]]}}, "values": {"volume_Å3_per_atom": 16.49, "density_g_per_cm3": 19.14, "formation_energy_eV_per_atom": -1.121, "band_gap_eV": 0.0, "magnetic_order": "none"}, "measured": ["Measured at an unlisted temperature: a = 4.027 Å (Erdmann and Keller, Journal of Solid State Chemistry 7, 40, 1973; COD 1523563). The relaxed volume is 1.0% larger."], "notes_on_the_results": {"notes": ["Relaxed LuPt₃: space group Pm-3m, 4 atoms in the primitive cell, 16.49 Å³ per atom, 19.14 g/cm³", "Neighbours: Lu has 12 Pt at 2.86 Å [cuboctahedron]. Pt has 4 Lu at 2.86 Å and 8 Pt at 2.86 Å [cuboctahedron].", "Formation energy: −1.121 eV per atom, from hcp Lu (space group P6_3/mmc, ferromagnetic in r²SCAN+D4, unlike the real metal; the moments lower it by about 25 meV per atom) and fcc Pt (space group Fm-3m).", "Magnetism: no moments. No lower state came from starting with parallel spins.", "Band gap (r²SCAN+D4): none, so it is a metal. The density of states at the Fermi level, averaged over about 0.1 eV, is 0.73 per eV per atom."]}, "run_times": {"this_calculation": ["r²SCAN+D4 single point, 4 runs (4 atoms): from 4 s (128 k-points, spin-polarised) to 8 s (500 k-points, spin-polarised, light settings) on 4 vCPUs, summing to 23 s.", "r²SCAN+D4 relaxation, 2 runs (4 atoms, 5 steps): 4 s (9×9×9 k-mesh) and 13 s (3,456 k-points) on 4 vCPUs (AMD EPYC).", "r²SCAN+D4 single point with band energies (4 atoms, 686 k-points, bands at 140 k-points): 7 s on 4 vCPUs (Intel Xeon).", "Together these used 3.1 vCPU-minutes."]}}